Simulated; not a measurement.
{"formula": "Zr3Rh2PdZnIn2", "space_group": "Amm2", "property": "optical response and colour of a metal", "method": {"name": "r²SCAN", "program": "dft", "known_error": "In our tests on 21 metals, its reflectance near 633 nm missed the measured one by 4 percentage points in the median, but by 19 to 28 in copper, TiN and AuAl₂, and in an earlier test by 38 in VN."}, "notes": ["The spectrum is that of independent particles, without local fields or spin–orbit coupling. The free electrons' damping isn't calculated, but taken as 0.1 eV. The transitions between bands are smeared by 0.1 eV, and their lifetimes, which would smooth peaks and dips, are left out.", "A reflectance is a flat surface's at normal incidence, and the colour is that of its mirror reflection in daylight. They and ε are means over polarisations. The film is free-standing and has that mean ε, and the sunlight is AM1.5G. The sphere is far smaller than the wavelength, and a value for a range is a mean over photon energy.", "The lowest plasmon is taken as the first energy at which ε₁ rises through zero with an ε₂ under 2, or under 5 if that zero is sharp. The strongest peak of energy loss can lie far higher. Over 8 eV ε₁ often grazes zero, so the plasmon can be many eV wide, and another zero could have counted. Its energy hasn't been tested against measurement."], "values": {"unscreened_plasma_energy_of_free_electrons_eV": 3.04, "least_unscreened_plasma_energy_over_polarisations_eV": 2.09, "polarisation_of_plasmon_and_onset": "along a", "lowest_plasmon_eV": 12.93, "interband_onset_eV": null, "reflectance_percent": {"450 nm": 52, "550 nm": 56, "633 nm": 53, "650 nm": 54}, "permittivity_at_633_nm": {"ε1": 5.4, "ε2": 24}, "interband_ε2": {"0.5 eV": 74, "0.75 eV": 33, "1 eV": 30, "1.25 eV": 21, "1.5 eV": 21, "2 eV": 24, "3 eV": 15, "5 eV": 9.8}, "colour_CIELAB": {"L*": 79, "a*": -3, "b*": 3, "C*": 4}, "sunlight_absorbed_by_an_opaque_piece_percent": 44, "daylight_through_a_10_nm_film_percent": 18, "width_of_hyperbolic_range_eV": 0.0, "absorption_of_a_small_sphere_in_water_um2_per_um3": {"400 to 700 nm": 13, "700 to 1350 nm": 5.0}, "mean_interband_ε2_from_800_to_2500_nm": 31}, "structure": {"cell": {"a": 3.411, "b": 12.958, "c": 7.478}, "sites": [["Zr", "2a", 0, 0, 0], ["Zr", "4d", 0, 0.194, 0.3675], ["Rh", "4e", 0.5, 0.1653, 0.084], ["Pd", "2a", 0, 0, 0.5566], ["Zn", "2b", 0.5, 0, 0.3023], ["In", "4e", 0.5, 0.1322, 0.7153]], "relaxed_in": "r²SCAN", "starting_structure": "a calculated one from the Open Quantum Materials Database"}, "ground_state": {"method": "r²SCAN", "program": "dft", "energy_above_hull_meV_per_atom": 9, "magnetic_order": "none"}, "notes_on_the_results": {"notes": ["The free electrons' plasma energy is 3.04 eV (4.3 along a, 2.1 along b and 2.2 along c). The plasmon is given for light polarised along a, where the crystal conducts best. That polarisation's ε₁ first rises through zero at 1.40 eV, but with an ε₂ of 18 that is too damped to count as a plasmon. The lowest zero that is sharp, or has little loss, is the plasmon at 12.93 eV.", "Up to 8 eV, the mean ε₂ of the transitions between bands has a local peak of 27 at 1.8 eV. For light polarised along a, the ε₂ of the transitions between bands is already over 1 at 0.3 eV, the lowest energy that is looked at, so no onset is given. A clear window, in which it stays under 1 just above the plasmon, is looked for only where the plasmon lies under 5 eV.", "At 633 nm, depending on the polarisation, it reflects 50% along a, 55% along b and 55% along c, a contrast of 5 points.", "The absorption of a small sphere of it in water has no strong, clear peak between 0.5 and 5 eV, but rises to 53 μm² per μm³ by 5 eV. The sphere's plasmon needs ε₁ near −3.5 and a small ε₂.", "From 2.31 eV to 3.82 eV, ε₁ is negative for one polarisation and positive for another, and that is the widest of several such stretches. But to count as hyperbolic it has to be larger in size than ε₂ in both, and no such range is 0.05 eV wide. Within that stretch it comes nearest at 2.82 eV, where ε is 3.3 + 14i along a, −3.6 + 16i along b and −2.0 + 17i along c."]}, "run_times": {"this_property": ["r²SCAN single point with independent-particle optics (9 atoms, 396 k-points, 198-point k-mesh for the optics, 144 bands, k·p interpolation between the k-points): 2.2 min on 4 vCPUs (AMD EPYC)."]}}